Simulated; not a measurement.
{"formula": "Ba2Au3InBi4", "space_group": "P-4m2", "property": "Bader charges", "method": {"name": "r²SCAN+rVV10, with Bader's analysis of the density", "program": "our DFT code", "known_error": "In our tests on over 100 crystals, our DFT code's and VASP's mean charges of an element differed by 0.01 e in the median, and by about 0.3 e at most, in perchlorates, where our DFT code's match a calculation with all the electrons."}, "notes": ["Sites are numbered by element in the order of the structure's list, and are given only where an element's atoms differ by 0.05 e or more.", "A Bader charge is not an oxidation state: in a salt it's usually smaller, and in an alloy it also counts how the atoms share the space.", "Our own script averages the atoms' charges, and gives any maximum of the density on a bond between two like atoms of a non-metal or metalloid to those atoms.", "Electrons between the atoms, as in an electride, count as an atom's unless the density has a maximum there.", "The values leave out spin–orbit coupling."], "structure": {"cell": {"a": 5.129, "c": 11.314}, "sites": [["Ba", "2g", 0, 0.5, 0.2481], ["Au", "1a", 0, 0, 0], ["Au", "2g", 0, 0.5, 0.62], ["In", "1b", 0.5, 0.5, 0], ["Bi", "1c", 0.5, 0.5, 0.5], ["Bi", "1d", 0, 0, 0.5], ["Bi", "2g", 0, 0.5, 0.8663]], "relaxed_in": "r²SCAN+rVV10", "starting_structure": "a calculated one from the Alexandria database"}, "values": {"mean_charges_e": {"Ba": 1.34, "Au": -0.79, "In": 0.13, "Bi": -0.11}, "charges_of_unlike_sites_e": {"Au1": -0.75, "Au2": -0.81, "Bi1": 0.05, "Bi2": 0.05, "Bi3": -0.27}, "mean_basin_volumes_Å3": {"Ba": 29.5, "Au": 28.9, "In": 26.3, "Bi": 31.5}}, "ground_state": {"method": "r²SCAN+rVV10", "program": "our DFT code", "energy_above_hull_meV_per_atom": 83, "magnetic_order": "none"}, "run_times": {"this_property": ["Our DFT code, r²SCAN+rVV10 single point with Bader charges (10 atoms, 294 k-points): 46 s on 4 vCPUs (AMD EPYC)."]}}